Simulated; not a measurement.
{"formula": "MnV2S6", "space_group": "C2/m", "property": "one free layer's structure and bands, and the energy to peel it off the crystal", "method": {"name": "r²SCAN+rVV10", "program": "dft", "known_error": "Layers with moments or a Hubbard U are all but untested against measurement, and in our tests of r²SCAN+rVV10 on others its exfoliation energies lay within the wide scatter of measurements for three crystals and 35% under the one measurement for a fourth, and of gapless layers only graphene has been compared, whose work function it put 0.3 eV too low."}, "notes": ["The layer's values leave out spin–orbit coupling.", "The free layer keeps the order of spins that it has within the crystal, and no other was tried.", "r²SCAN can give a metal moments that the real one lacks, so the layer's may be false, and so may the bands that it has with them.", "The shortest contact between the crystal's layers is S–S.", "The layer was relaxed with about 14 Å of vacuum between its images, keeping its symmetry, and wasn't tested for distortions or unstable vibrations. Its cell is converged to about 0.3% by its stress, with any steps made between relaxations in fixed cells.", "The space group and the ground state are the bulk crystal's, as are the sizes of the errors in the later notes, though their warnings about the method hold for the layer too.", "The remaining notes are on the crystal's structure and ground state.", "r²SCAN+rVV10 can give a metal moments that are too large, or that the real one lacks, and can choose the wrong order."], "caution": "Some of these results are doubtful; see the notes after them.", "values": {"exfoliation_energy_meV_per_Å2": 20.8, "exfoliation_energy_meV_per_atom": 65, "exfoliation_energy_from_a_better_stacking_meV_per_Å2": 22.5, "layer_band_gap_eV": 0.0, "layer_states_at_fermi_level_per_eV_per_atom": 0.12, "layer_band_overlap_eV": 0.05, "layer_work_function_eV": 5.92, "layer_magnetic_order": "ferromagnetic", "layer_net_moment_μB_per_formula_unit": 5.02, "layer_thickness_between_outermost_nuclei_Å": 3.0, "layer_strain_when_freed_percent": {"least": -0.3, "greatest": -0.2}, "layer_spacing_in_the_crystal_Å": 5.85, "shortest_contact_between_layers_Å": 3.58}, "structure": {"free_layer": {"layer_group_in_its_standard_setting": "c2/m11", "cell": {"a": 3.256, "b": 8.741, "gamma": 100.73}, "columns": ["element", "x", "y", "height_Å", "moment_within_its_sphere_μB"], "atoms": [["Mn", 0.0, 0.0, 0.0, 2.98], ["V", 0.674, 0.348, -0.014, 1.1], ["V", 0.326, 0.652, 0.014, 1.1], ["S", 0.2231, 0.4463, -1.498, -0.09], ["S", 0.5564, 0.1129, -1.342, -0.12], ["S", 0.8884, 0.7769, -1.33, -0.12], ["S", 0.1116, 0.2231, 1.33, -0.12], ["S", 0.4436, 0.8871, 1.342, -0.12], ["S", 0.7769, 0.5537, 1.498, -0.09]], "relaxed_in": "r²SCAN+rVV10"}, "bulk_crystal": {"cell": {"a": 15.097, "b": 3.262, "c": 7, "beta": 107.49}, "sites": [["Mn", "2a", 0, 0, 0], ["V", "4i", 0.3258, 0, 0.651], ["S", "4i", 0.1623, 0, 0.0969], ["S", "4i", 0.166, 0, 0.5864], ["S", "4i", 0.4939, 0, 0.7603]], "relaxed_in": "r²SCAN+rVV10", "starting_structure": "a calculated one from the Alexandria database"}}, "ground_state": {"method": "r²SCAN+rVV10", "program": "dft", "energy_above_hull_meV_per_atom": 22, "magnetic_order": "ferromagnetic", "kind_of_order_is_decided_in_this_method": false}, "notes_on_the_results": {"notes": ["By an estimate from runs of rigid layers, the crystal would gain 1.7 meV/Å² by sliding its layers to another stacking.", "The layer's bands overlap only slightly, and the method makes gaps too narrow, so the real layer may have one.", "The remaining notes are on the crystal's structure and ground state.", "The magnetic order is undecided, since the lowest states are too close to rank with confidence.", "The ground state's bands, in r²SCAN+rVV10, touch or overlap only slightly, and that functional can close a real gap."]}, "run_times": {"this_property": ["r²SCAN+rVV10 single point, 11 runs (9 atoms, spin-polarised): from 18 s (119 k-points, cell with vacuum) to 1.8 min (1,428 k-points) on 16 vCPUs, summing to 10 min.", "r²SCAN+rVV10 relaxation in a fixed cell, 4 runs (9 atoms, 119 k-points, spin-polarised, cell with vacuum): from 21 s (4 steps) to 28 s (5 steps) on 16 vCPUs (AMD EPYC), summing to 96 s.", "r²SCAN+rVV10 single point with band energies, 3 runs (9 atoms, 119 k-points, spin-polarised, cell with vacuum): from 18 s (bands at 24 k-points) to 35 s (bands at 157 k-points) on 16 vCPUs (AMD EPYC), summing to 72 s.", "Together these used 3.5 vCPU-hours."]}}